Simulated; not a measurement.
{"formula": "TlMgFeCl5", "space_group": "C2/c", "property": "effective masses", "method": {"name": "r²SCAN+U+rVV10 without spin–orbit coupling or phonons, as the bare bands' conductivity masses, averaged over each edge's carriers at 300 K", "program": "The DFT code and BoltzTraP2 26.3.1"}, "notes": ["A carrier's mass is the harmonic mean over directions.", "The distance to the next band is the least at one k-point, among the states within 0.1 eV of the edge.", "The moments are held in their order, which a real crystal may have lost at 300 K. Another order, even of nearly the same energy, can halve or double a heavy mass.", "Values are capped at 50 mₑ. A heavier mass is only rough, and the interpolation's noise can make it far too light.", "These masses can depend strongly on the U, and with the same U two codes differed by a quarter in one of our tests. Real carriers in such a crystal may hop as small polarons, which are left out.", "The remaining notes are on the crystal's structure and ground state.", "In our tests on five chlorides and bromides, the gap in r²SCAN with a U was up to 1.5 eV too narrow.", "r²SCAN+U+rVV10 can choose the wrong magnetic order, or give one to a crystal that really has none."], "caution": "Some of these results are doubtful; see the notes after them.", "values": {"electron_mass_mₑ": 42, "electron_masses_by_direction_mₑ": {"at 4° from c": 16, "at 4° from the normal to the bc plane": "over 50", "along b": "over 50"}, "electron_density_of_states_mass_mₑ": 17, "effective_density_of_conduction_states_at_300_K_per_cm3": 1.8e+21, "distance_to_the_next_conduction_band_of_its_spin_eV": 0.0, "hole_mass_mₑ": 11, "hole_masses_by_direction_mₑ": {"along [101]": 5.1, "at 5° from [10−1]": 17, "along b": "over 50"}, "hole_density_of_states_mass_mₑ": 9.6, "effective_density_of_valence_states_at_300_K_per_cm3": 7.4e+20, "distance_to_the_next_valence_band_of_its_spin_eV": 0.0}, "structure": {"cell": {"a": 8.429, "b": 11.42, "c": 9.085, "beta": 110.2}, "sites": [["Tl", "4e", 0, 0.3407, 0.25], ["Mg", "4a", 0, 0, 0], ["Fe", "4e", 0, 0.6813, 0.25], ["Cl", "4e", 0, 0.0702, 0.25], ["Cl", "8f", 0.1105, 0.2004, 0.6012], ["Cl", "8f", 0.1924, 0.4281, 0.9488]], "relaxed_in": "r²SCAN+U+rVV10 (U = 2.5 eV on Fe)", "starting_structure": "a calculated one from the Alexandria database"}, "ground_state": {"method": "r²SCAN+U+rVV10", "program": "dft", "energy_above_hull_meV_per_atom": 61, "magnetic_order": "antiferromagnetic"}, "notes_on_the_results": {"notes": ["Electrons: 16.4 mₑ at 4° from c, 110 at 4° from the normal to the bc plane and 2300 along b, with a harmonic mean of 42.4. Their density-of-states mass, with all bands and valleys, is 17.3 mₑ. At the edge's own wavevector, the next band of its spin lies 0.01 eV higher. Among the states within 0.1 eV of the edge, that vertical distance falls to zero.", "Holes: 5.09 mₑ along [101], 16.6 at 5° from [10−1] and 52 along b, with a harmonic mean of 10.9. Their density-of-states mass, with all bands and valleys, is 9.57 mₑ. At the edge's own wavevector, the next band of its spin lies 0.17 eV lower. Among the states within 0.1 eV of the edge, that vertical distance falls to zero.", "The magnetic cell is twice as large as the crystal's primitive cell. That folds the bands, so the next band can be the same one, brought from another wavevector.", "A check of the slopes at some points suggests that the interpolation makes the electrons about 9% too heavy."], "on_the_method": {"known_error": "We have no test on magnets or on bands as narrow as its electrons' and holes', whose masses depend strongly on the functional and the U, and whose real carriers often hop as small polarons."}}, "run_times": {"this_property": ["r²SCAN+U+rVV10 single point with band energies, 6 runs (32 atoms, 48 k-points, spin-polarised): from 36 s (bands at 1 k-point) to 7.0 min (bands at 320 k-points) on 16 vCPUs (Intel Xeon), summing to 18 min.", "BoltzTraP2, band interpolation and Boltzmann transport (32 atoms, 14 bands, 226 irreducible k-points): 4 s on 4 vCPUs (AMD EPYC).", "Together these used 4.9 vCPU-hours."]}}